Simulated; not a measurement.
{"formula": "SbO2", "space_group": "Pnna", "property": "large polarons", "method": {"name": "r²SCAN, by Fröhlich's model and Feynman's solution of it, from the band masses, the Born charges and the vibrations at Γ", "program": "dft", "known_error": "In our tests on six simple semiconductors and halides, the electrons' coupling lay within 20% of the value that follows from measurements in five (listed by Devreese, arXiv:cond-mat/0004497) and was half of it in CuCl (whose measured phonon we took from memory), and holes, edges of d or f bands and compounds of Pb, Bi or Po weren't tested."}, "notes": ["Spin–orbit coupling is left out. Where an edge is made of the levels of Sb, other than s levels, it can change that carrier's mass severalfold, and the other values change with the mass.", "Masses are in electron masses, at the polar phonons' energy from each band edge, and α is the Fröhlich coupling. The model leaves out short-range forces, which can trap a carrier whatever its α.", "Here k is in the reciprocal vectors of the cell that is given.", "The remaining notes are on the crystal's structure and ground state.", "The gap in r²SCAN is typically 20 to 30% too narrow, by our tests."], "caution": "Some of these results are doubtful; see the notes after them.", "values": {"electron_frohlich_coupling": null, "electron_polaron_binding_meV": null, "electron_polaron_mass_m_e": null, "hole_frohlich_coupling": null, "hole_polaron_binding_meV": null, "hole_polaron_mass_m_e": null, "mean_longitudinal_polar_phonon_meV": null}, "structure": {"cell": {"a": 5.505, "b": 11.863, "c": 4.84}, "sites": [["Sb", "4c", 0.25, 0, 0.2117], ["Sb", "4d", 0.6162, 0.25, 0.25], ["O", "8e", 0.0803, 0.0952, 0.9197], ["O", "8e", 0.139, 0.6906, 0.0029]], "relaxed_in": "r²SCAN", "starting_structure": "a calculated one from the Materials Project"}, "ground_state": {"method": "r²SCAN", "program": "dft", "energy_above_hull_meV_per_atom": 5, "magnetic_order": "none"}, "notes_on_the_results": {"notes": ["A vibration at Γ is imaginary, at 66i cm⁻¹, so the crystal would distort. That vibration's kinetic energy is 84% O and 16% Sb.", "ε∞ is 4.77. What follows is for the undistorted crystal, and leaves out any vibration that stays imaginary with the long wave's own field. By the others, 1/ε∞ − 1/ε₀, as a mean over directions, is 0.152. The longitudinal polar modes that screen most lie between 33 and 99 meV. Of all this, only ε∞ counts as a value.", "Electrons, at a point near k = (0, 0.33, 0): the conductivity mass is 0.73, and α uses ⟨√m⟩² = 1.0. Summed over the polar modes, α is 2.35, and with a mean phonon of 63 meV the length √(ħ/2mω) is 7.6 Å. The polaron is bound by 154 meV, and its mass is 1.4. With the band's anisotropy, the coupling is taken to add to the polaron's mass as α = 3.09 would in a round band. By direction and band, the masses run from about 0.43 to 8.7 or more, so one mass stands for them only roughly. None of these numbers for the electrons counts as a value, since the crystal would distort.", "Holes, at the zone-boundary point k = (0, 0.5, 0): the conductivity mass is 3.1, and α uses ⟨√m⟩² = 4.4, over 2 bands. Summed over the polar modes, α is 4.84, and with a mean phonon of 63 meV the length √(ħ/2mω) is 3.7 Å. The polaron is bound by 330 meV, and its mass is 37. With the band's anisotropy, the coupling is taken to add to the polaron's mass as α = 6.78 would in a round band. The bands' mixing, which is left out, would make the polaron heavier. By direction and band, the masses run from about 1.2 to 26 or more, so one mass stands for them only roughly. The polaron's mass is unsure, since at so strong a coupling it rises steeply with any error in α, and the carrier may trap itself. None of these numbers for the holes counts as a value, since the crystal would distort.", "The remaining notes are on the crystal's structure and ground state.", "The crystal lies 5 meV per atom above another structure of this formula, a measured one (COD 9005378) in space group C2/c."]}, "run_times": {"this_property": ["r²SCAN DFPT Γ-point phonons, permittivity and Born charges with their ground state (24 atoms, 48 k-points, further k-points of its own for the field's response): 76 s on 16 vCPUs (AMD EPYC).", "r²SCAN single point with band energies, 2 runs (24 atoms, 32 k-points): 9 s (bands at 56 k-points) and 13 s (bands at 99 k-points) on 16 vCPUs (AMD EPYC).", "r²SCAN single point with band energies (24 atoms, 32 k-points, bands at 1 k-point): 9 s on 4 vCPUs (AMD EPYC).", "Together these used 27 vCPU-minutes."]}}